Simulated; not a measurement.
{"formula": "TiCo5Ga2", "space_group": "I4/mmm", "property": "orbital make-up of the electronic states", "method": {"name": "r²SCAN, with Löwdin's projections of the states", "program": "our DFT code", "known_error": "In our tests on 61 crystals, our DFT code and VASP agreed within 0.05 eV on a centre and 1 point on a share nine times in ten, but another choice of orbitals often changes a share by 10 to 60% of itself, and typically moves a centre by 0.1 eV, or by 0.3 for an early metal's d and 0.7 for a metal's p."}, "notes": ["Our DFT code projects the states on free atoms' orbitals, made orthogonal by Löwdin's method, and our own script averages over energy, so counts and shares are approximate.", "A shell's centre is the mean energy of the middle 80% of its filled states, over all its element's atoms, and its marks are the means around their 10% and 90% points. Its count includes its share of the bonds, so a formally empty shell has one too.", "Energies are from the Fermi level, and states are counted down to −12 eV, or −17 for Ti 3d, Ga 4s and Ga 4p. A shell may have gaps between its marks, so its centre is a mean and needn't be a level. Weight in a distant band can pull a mark far out, and the centre too.", "Densities of states are of both spins, and are converged to about 5%, except beside narrow peaks and in dips. Those at the Fermi level are averaged over about 0.1 eV, so beside a steep edge they take in its tail.", "The rest of the states lies in shells that aren't named, such as most elements' outer s, or in no orbital, as between the atoms. Most metals' empty p shells aren't projected on, so their neighbours' counts and shares take in part of that weight.", "The remaining notes are on the crystal's structure and ground state.", "r²SCAN puts the magnetic metals Cr, Fe and Co too low in energy beside many of their compounds, so one that has been made can seem unstable, most of all where that element is among its competing phases.", "r²SCAN can give a metal moments that are too large, or that the real one lacks, and can choose the wrong order."], "structure": {"cell": {"a": 4.091, "c": 11.455}, "sites": [["Ti", "2a", 0, 0, 0], ["Co", "2b", 0, 0, 0.5], ["Co", "8g", 0, 0.5, 0.1218], ["Ga", "4e", 0, 0, 0.2531]], "relaxed_in": "r²SCAN", "starting_structure": "a calculated one from the Alexandria database"}, "values": {"filled_shells": {"Ti 3d": {"electrons_per_atom": 3.0, "centre_eV": -2.62, "lower_mark_eV": -4.9, "upper_mark_eV": -0.6}, "Co 3d": {"electrons_per_atom": 7.8, "centre_eV": -2.62, "lower_mark_eV": -4.7, "upper_mark_eV": -0.9}, "Ga 4s": {"electrons_per_atom": 1.1, "centre_eV": -7.62, "lower_mark_eV": -10.5, "upper_mark_eV": -3.5}, "Ga 4p": {"electrons_per_atom": 2.6, "centre_eV": -4.27, "lower_mark_eV": -8.4, "upper_mark_eV": -1.2}}, "states_at_the_fermi_level_per_eV_per_atom": 0.38, "mean_states_per_eV_per_atom_in_ranges_from_the_fermi_level": {"−1.5 to 0 eV": 0.82, "−0.3 to 0 eV": 0.36, "0 to 0.3 eV": 0.66, "0 to 1.5 eV": 0.71}, "shares_at_the_fermi_level_percent": {"Co 3d": 62, "Ti 3d": 16, "Ga 4p": 8, "Ga 4s": 2, "the rest": 12}, "states_at_the_fermi_level_per_eV_per_atom_of_its_element": {"Ti 3d": 0.48, "Co 3d": 0.38, "Ga 4s": 0.029, "Ga 4p": 0.13}}, "ground_state": {"method": "r²SCAN", "program": "our DFT code", "energy_above_hull_meV_per_atom": 97, "magnetic_order": "ferromagnetic"}, "notes_on_the_results": {"notes": ["Within 1.5 eV of the Fermi level the density of states, per eV and atom and averaged over about 0.1 eV, is highest (1.62) at −1.05 eV. It stays above half of that from −1.23 to −0.53 eV. Within 1.5 eV of the Fermi level it is lowest (0.28) at +1.05 eV."]}, "run_times": {"this_property": ["Our DFT code, r²SCAN single point with density of states (8 atoms, 9×9×9 k-mesh, 17×17×17 k-mesh for the density of states, spin-polarised): 87 s on 16 vCPUs (Intel Xeon)."]}}